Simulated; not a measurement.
{"material": "amorphous Cu₅₇Ta₃₇Zr₆", "nominal_atomic_percent": {"Cu": 57.0, "Ta": 37.0, "Zr": 6.0}, "how_its_cells_were_made": "The learned potential PET-MAD-S 1.6 cooled 6 melts of about 100 atoms (starting temperature 2100 to 2500 K) at 16 to 20 K/ps, with its pressure corrected to DFT's, to 45% of their starting temperature, and then to 300 K in a few ps. VASP, in r²SCAN at one k-point, without spin, then relaxed each glass's atoms and volume at 0 K. So fast a quench leaves more disorder than a real glass has, and the composition may really crystallise or unmix.", "caution": "Some of these results are doubtful; see the notes after them.", "cell": "Number 1 of 6. One cell's values scatter about the glass's.", "atoms_in_the_cell": {"Cu": 57, "Ta": 37, "Zr": 6}, "structure": {"method": "A learned potential's quench, relaxed in r²SCAN by VASP.", "cubic_cell_side_angstrom": 11.411, "positions_angstrom": {"Cu": [[7.13, 4.41, 4.72], [3.97, 6.54, 9.12], [4.97, 3.97, 6.41], [8.73, 2.32, 5.2], [3.46, 5.89, 11.36], [0.16, 6.48, 9.99], [3.15, 8.11, 0.77], [5.2, 1.56, 1.71], [5.07, 3.12, 3.7], [10.37, 10.1, 10.92], [6.24, 9.85, 3.56], [1.03, 7.49, 7.84], [5.2, 1.41, 10.56], [0.83, 0.32, 10.82], [11.34, 9.72, 6.9], [4.79, 5.41, 4.21], [6.17, 6.2, 5.96], [4.59, 6.41, 1.96], [11.16, 9.66, 4.17], [9.88, 4.39, 2.22], [9.32, 9.07, 5.37], [5.45, 0.65, 3.86], [2.23, 7.85, 9.94], [10.43, 2.1, 3.38], [6.68, 3.64, 9.8], [1.61, 4.49, 10.93], [8.43, 6.72, 4.56], [8.37, 8.74, 3.13], [0.94, 9.09, 0.22], [8.44, 9.68, 0.89], [7.79, 11.33, 4.82], [10.57, 8.88, 1.92], [4.87, 8.32, 10.44], [3.63, 10.51, 4.38], [6.36, 2.11, 5.53], [3.42, 10.89, 1.92], [2.09, 3.25, 7.27], [10.55, 7.22, 6.28], [1.76, 5.31, 8.62], [10.47, 4.56, 11.15], [7.23, 1.88, 0.24], [6.36, 7.19, 3.49], [8.07, 4.13, 0.49], [1.48, 11.09, 5.02], [1.13, 0.72, 7.18], [9.98, 7.71, 11.33], [0.97, 9.9, 9.16], [6.45, 8.03, 1.27], [6.48, 4.95, 2.32], [4.43, 8.75, 2.58], [7.01, 8.57, 5.48], [7.44, 0.18, 2.18], [2.93, 3.91, 4.89], [9.55, 11.07, 2.99], [5.29, 3.62, 0.48], [1.0, 2.17, 5.1], [6.0, 5.5, 8.34]], "Ta": [[1.59, 8.22, 5.47], [5.6, 8.16, 7.77], [2.48, 6.37, 3.66], [0.72, 4.15, 3.4], [6.16, 5.99, 11.12], [11.0, 6.94, 3.72], [2.94, 1.71, 0.35], [0.93, 5.32, 5.94], [3.04, 1.0, 8.88], [9.78, 4.66, 5.15], [3.14, 10.31, 10.68], [10.11, 8.38, 8.85], [4.47, 8.21, 5.11], [10.45, 0.31, 8.77], [10.33, 0.3, 5.57], [5.63, 10.81, 6.31], [5.6, 10.65, 9.08], [3.62, 1.53, 6.0], [8.02, 11.32, 10.06], [2.94, 1.66, 3.26], [7.9, 4.01, 7.3], [3.09, 4.08, 1.89], [10.65, 2.65, 7.03], [1.78, 8.88, 2.82], [8.21, 6.98, 7.33], [9.15, 2.76, 9.59], [9.74, 1.08, 0.42], [3.45, 6.21, 6.63], [10.42, 5.15, 8.08], [8.17, 9.85, 7.51], [8.55, 6.5, 1.59], [5.59, 1.91, 8.04], [7.47, 8.44, 10.09], [8.51, 5.83, 9.84], [8.06, 1.09, 7.39], [0.45, 2.74, 1.04], [0.59, 2.61, 9.54]], "Zr": [[7.76, 2.64, 2.81], [0.75, 6.39, 1.18], [3.85, 3.84, 9.48], [5.75, 10.49, 0.63], [3.05, 9.68, 7.48], [0.64, 0.05, 2.13]]}}, "density": {"method": "The volume that VASP's r²SCAN gave after the learned potential's quench.", "known_error": "Against 31 measured amorphous metals it was 3% high on average, and its root-mean-square error in a change was 9%.", "g_per_cm3": 12.1}, "resistivity": {"method": "Calculated by the Kubo–Greenwood formula, in r²SCAN without spin, by our plane-wave PAW DFT code, at 500 eV on a shifted 3×3×3 mesh. The formula's delta function is broadened to a half-width of 0.1 eV at 1/e of its height. The conductivity is averaged over the axes. The structure is VASP's relaxed one, with no thermal motion, so the temperature enters only by the Fermi function. Spin–orbit coupling, localisation beyond the cell, and a real sample's impurities, voids and surfaces are left out.", "known_error": "It narrowly missed our bar on 93 measured amorphous metals with under 40% of Mn, Fe and Co. It was about 10% low on average, and the root-mean-square error of the logarithm was 26% (32% among films), against 53% for one constant. By a split made afterwards, the 71 that are based on transition metals give 21% against 28%, with 83% of clearly different pairs in the right order, where our bar is 85%. All ten that measure over 300 µΩ cm came out at 0.4 to 0.7 of that. Only one of the 93 held nitrogen, and none was a boride or phosphide of an early transition metal.", "at_300_k_microohm_cm": 142.0, "at_other_broadenings_microohm_cm": {"0.05 eV": 148.0, "0.2 eV": 145.0, "0.4 eV": 147.0}, "notes_on_the_results": {"cautions": ["Among the checked alloys that were calculated at 100 to 200 µΩ cm, one constant did as well as this method (22%), so a small difference from another such alloy may not be real."]}}, "density_of_states": {"method": "Our sums over the same levels, in r²SCAN without spin, by our plane-wave PAW DFT code, each broadened by exp(−x²/s²) with s = 0.15 eV, and counting both spins.", "known_error": "It wasn't checked against measurements. A measured Sommerfeld coefficient is larger than the bare one, by the electrons' coupling to vibrations and spins.", "at_the_fermi_level_per_ev_and_atom": 0.64}, "notes_on_the_results": {"caution": ["Some or all of this alloy's cells have partly unmixed, into domains about as wide as a cell. So the values can depend on the cell's size, and needn't be a uniform glass's."]}, "run_times": ["r²SCAN ground state and Kubo–Greenwood sums in our DFT code (100 atoms): 308 s on 16 vCPUs (AMD EPYC)."]}